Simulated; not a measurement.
{"formula": "CdSiN2", "space_group": "Pna2_1", "property": "phonon spectrum", "method": {"name": "harmonic phonons by finite displacements in r²SCAN", "program": "The DFT code for the forces and phonopy 4.13 for the interpolation, with our own scripts for the force constants and sums", "known_error": "In our tests of r²SCAN on insulators without moments, the highest optical frequency at Γ, without any longitudinal shift, was typically 1.3% from the measured one (91 crystals) and the entropy at 298 K 1.2% (62), with nine in ten within about 6 and 4%, but one soft polar mode was 30% too low."}, "notes": ["The force constants are from frozen waves at 8 distinct wavevectors, on a superlattice that is at least 10 Å across.", "The LO–TO splitting is from Born charges and ε∞ found by perturbation theory with r²SCAN.", "The optical frequencies at Γ are without the shift of the longitudinal modes.", "The sums over the modes are given whether or not the crystal survives to each temperature, and leave out anharmonicity and thermal expansion.", "An instability between the calculated wavevectors could be missed, as could a weak one to a uniform strain.", "The Debye temperature is that of a Debye spectrum with the same mean frequency, and can lie far from the usual one, which rests on the sound waves.", "The dispersion's lines are in the reciprocal axes of the conventional cell, and run from Γ up to the wave that doubles the primitive cell. A point with * is interpolated, which is least sure for the lowest branches, and can make a real mode imaginary. At ζ = 0 the longitudinal modes have their shift for that direction.", "Wavevectors q are in the reciprocal axes of the conventional cell.", "The remaining notes are on the crystal's structure and ground state.", "The gap in r²SCAN is typically 20 to 30% too narrow, by our tests."], "caution": "The crystal's structure or ground state is in some doubt; see the notes after the results.", "structure": {"cell": {"a": 5.379, "b": 6.714, "c": 5.25}, "sites": [["Cd", "4a", 0.0756, 0.1241, 0], ["Si", "4a", 0.0628, 0.6248, 0.0036], ["N", "4a", 0.0375, 0.5801, 0.3303], ["N", "4a", 0.1244, 0.1696, 0.4274]], "relaxed_in": "r²SCAN", "starting_structure": "a calculated one from the Alexandria database"}, "values": {"has_imaginary_modes": false, "highest_frequency_cm-1": 1018, "optical_frequencies_at_gamma_cm-1": [94, 102, 110, 112, 126, 129, 132, 136, 138, 200, 214, 236, 290, 293, 354, 361, 380, 388, 408, 419, 452, 463, 475, 512, 513, 521, 540, 545, 573, 576, 579, 628, 654, 660, 680, 708, 727, 874, 881, 883, 917, 927, 935, 938, 968], "highest_longitudinal_frequency_at_gamma_cm-1": 1018, "frequencies_at_zone_boundary_cm-1": {"q = (0, 0, 1/2)": [81, 81, 91, 91, 110, 110, 110, 110, 132, 132, 140, 140, 238, 238, 288, 288, 314, 314, 372, 372, 404, 404, 420, 420, 480, 480, 500, 500, 511, 511, 558, 558, 593, 593, 649, 649, 687, 687, 745, 745, 878, 878, 883, 883, 950, 950, 985, 985], "q = (1/2, 0, 0)": [83, 83, 88, 88, 110, 110, 117, 117, 131, 131, 136, 136, 252, 252, 285, 285, 293, 293, 380, 380, 406, 406, 442, 442, 474, 474, 489, 489, 514, 514, 559, 559, 583, 583, 653, 653, 695, 695, 712, 712, 879, 879, 923, 923, 941, 941, 972, 972], "q = (0, 1/2, 0)": [87, 87, 88, 88, 115, 115, 128, 128, 137, 137, 138, 138, 243, 243, 253, 253, 268, 268, 388, 388, 400, 400, 448, 448, 464, 464, 501, 501, 544, 544, 566, 566, 576, 576, 644, 644, 670, 670, 745, 745, 877, 877, 923, 923, 933, 933, 977, 977], "q = (0, 1/2, 1/2)": [90, 90, 103, 103, 107, 107, 122, 122, 130, 130, 147, 147, 242, 242, 264, 264, 354, 354, 366, 366, 393, 393, 416, 416, 463, 463, 494, 494, 526, 526, 558, 558, 586, 586, 661, 661, 674, 674, 752, 752, 877, 877, 890, 890, 958, 958, 975, 975], "q = (1/2, 1/2, 0)": [94, 94, 102, 102, 103, 103, 118, 118, 136, 136, 142, 142, 247, 247, 256, 256, 360, 360, 385, 385, 407, 407, 407, 407, 445, 445, 501, 501, 522, 522, 556, 556, 582, 582, 661, 661, 673, 673, 734, 734, 881, 881, 920, 920, 940, 940, 972, 972], "q = (1/2, 0, 1/2)": [94, 94, 94, 94, 117, 117, 117, 117, 130, 130, 130, 130, 281, 281, 281, 281, 369, 369, 369, 369, 408, 408, 408, 408, 460, 460, 460, 460, 527, 527, 527, 527, 632, 632, 632, 632, 720, 720, 720, 720, 883, 883, 883, 883, 970, 970, 970, 970], "q = (1/2, 1/2, 1/2)": [99, 99, 102, 102, 111, 111, 119, 119, 137, 137, 139, 139, 292, 292, 302, 302, 330, 330, 331, 331, 422, 422, 430, 430, 461, 461, 477, 477, 513, 513, 530, 530, 609, 609, 628, 628, 722, 722, 744, 744, 880, 880, 887, 887, 963, 963, 971, 971]}, "dispersion_cm-1": {"(ζ, 0, 0)": {"ζ = 0": [0, 0, 0, 94, 102, 110, 112, 126, 129, 132, 136, 138, 214, 224, 236, 290, 293, 356, 361, 380, 387, 408, 419, 452, 472, 475, 512, 513, 521, 545, 573, 576, 579, 585, 654, 656, 660, 680, 708, 728, 874, 883, 917, 927, 935, 938, 947, 1009], "ζ = 1/4*": [52, 61, 86, 103, 103, 112, 113, 120, 122, 130, 133, 136, 225, 240, 253, 283, 311, 332, 353, 377, 392, 417, 431, 451, 469, 489, 491, 505, 518, 531, 561, 567, 578, 587, 649, 655, 681, 686, 713, 720, 876, 882, 919, 926, 937, 945, 948, 998], "ζ = 1/2": [83, 83, 88, 88, 110, 110, 117, 117, 131, 131, 136, 136, 252, 252, 285, 285, 293, 293, 380, 380, 406, 406, 442, 442, 474, 474, 489, 489, 514, 514, 559, 559, 583, 583, 653, 653, 695, 695, 712, 712, 879, 879, 923, 923, 941, 941, 972, 972]}, "(0, ζ, 0)": {"ζ = 0": [0, 0, 0, 94, 102, 110, 112, 126, 130, 132, 136, 138, 200, 214, 260, 290, 293, 354, 361, 380, 390, 408, 419, 452, 463, 480, 512, 513, 528, 540, 545, 573, 576, 579, 628, 656, 660, 708, 727, 747, 874, 881, 917, 926, 927, 935, 968, 987], "ζ = 1/4*": [50, 51, 85, 98, 102, 120, 121, 122, 130, 133, 134, 136, 213, 226, 255, 278, 281, 312, 375, 388, 393, 412, 430, 447, 459, 483, 500, 509, 538, 540, 555, 572, 576, 579, 633, 654, 660, 691, 738, 747, 875, 880, 919, 926, 929, 935, 970, 984], "ζ = 1/2": [87, 87, 88, 88, 115, 115, 128, 128, 137, 137, 138, 138, 243, 243, 253, 253, 268, 268, 388, 388, 400, 400, 448, 448, 464, 464, 501, 501, 544, 544, 566, 566, 576, 576, 644, 644, 670, 670, 745, 745, 877, 877, 923, 923, 933, 933, 977, 977]}, "(0, 0, ζ)": {"ζ = 0": [0, 0, 0, 94, 102, 110, 112, 127, 129, 132, 136, 138, 200, 236, 242, 290, 293, 354, 361, 380, 387, 408, 420, 454, 463, 475, 513, 521, 538, 540, 545, 573, 579, 580, 628, 654, 680, 708, 725, 727, 875, 881, 883, 917, 935, 938, 968, 1018], "ζ = 1/4*": [52, 61, 91, 93, 108, 110, 114, 123, 126, 130, 132, 135, 212, 243, 250, 283, 316, 351, 355, 379, 381, 404, 412, 467, 470, 476, 498, 509, 525, 530, 545, 569, 585, 609, 610, 658, 682, 700, 732, 740, 875, 880, 880, 900, 943, 947, 970, 1008], "ζ = 1/2": [81, 81, 91, 91, 110, 110, 110, 110, 132, 132, 140, 140, 238, 238, 288, 288, 314, 314, 372, 372, 404, 404, 420, 420, 480, 480, 500, 500, 511, 511, 558, 558, 593, 593, 649, 649, 687, 687, 745, 745, 878, 878, 883, 883, 950, 950, 985, 985]}}, "density_of_states": {"bin_width_cm-1": 100, "percent_of_modes": [8, 17, 9, 10, 13, 13, 8, 5, 6, 10, 0]}, "mean_frequency_cm-1": 464, "mean_frequency_by_element_cm-1": {"Cd": 130, "Si": 517, "N": 605}, "debye_temperature_of_the_mean_frequency_K": 890, "widest_gap_cm-1": 115, "branch_groups": [{"branches": 12, "range_cm-1": [0, 149], "kinetic_energy_percent": {"Cd": 92}}, {"branches": 28, "range_cm-1": [200, 759], "kinetic_energy_percent": {"N": 60, "Si": 37}}, {"branches": 8, "range_cm-1": [874, 1018], "kinetic_energy_percent": {"N": 82, "Si": 18}}], "zero_point_energy_meV_per_atom": 86.3, "vibrational_free_energy_meV_per_atom": {"50 K": 86, "100 K": 85, "200 K": 77, "298 K": 63, "600 K": -12, "1000 K": -163}, "vibrational_entropy_J_per_K_mol_atoms": {"50 K": 1.2, "100 K": 4.4, "200 K": 10.8, "298 K": 16.5, "600 K": 30.2, "1000 K": 41.9}, "isochoric_heat_capacity_J_per_K_mol_atoms": {"50 K": 2.9, "100 K": 6.5, "200 K": 12.3, "298 K": 16.5, "600 K": 21.9, "1000 K": 23.7}, "isochoric_specific_heat_at_298_K_J_per_g_K": 0.391, "mean_on_site_force_constant_N_per_m": {"Cd": 141, "Si": 523, "N": 347}, "rms_displacement_along_one_axis_at_298_K_Å": {"Cd": 0.074, "Si": 0.054, "N": 0.066}, "rms_displacement_along_one_axis_at_0_K_Å": {"Cd": 0.036, "Si": 0.039, "N": 0.05}, "rms_displacement_by_axis_at_298_K_Å": {"Cd": {"a": 0.076, "b": 0.071, "c": 0.074}, "Si": {"a": 0.055, "b": 0.054, "c": 0.054}, "N": {"a": 0.068, "b": 0.064, "c": 0.065}}}, "ground_state": {"method": "r²SCAN", "program": "dft", "energy_above_hull_meV_per_atom": 17, "magnetic_order": "none"}, "notes_on_the_results": {"notes": ["The zone's boundary is listed only where a wave doubles the cell. The softest mode there has 89% of its kinetic energy on Cd, and moves the atoms mostly along a. Cd moves furthest.", "The remaining notes are on the crystal's structure and ground state.", "Learned potentials relaxed some other structures of this formula and put them higher, and DFT didn't calculate them, so one may still be lower."]}, "run_times": {"this_property": ["r²SCAN single point (16 atoms, 128 k-points): 22 s on 4 vCPUs (AMD EPYC).", "r²SCAN single point, 108 runs: from 9 s (16 atoms, 128 k-points) to 34 s (32 atoms, 64 k-points) on 16 vCPUs, summing to 38 min.", "r²SCAN DFPT permittivity and Born charges with their ground state (16 atoms, 72 k-points, further k-points of its own for the field's response): 20 s on 16 vCPUs (AMD EPYC).", "phonopy, phonon spectrum and thermal properties from given force constants (16 atoms): 7 s on 4 vCPUs (Intel Xeon).", "phonopy, phonon density of states from given force constants (16 atoms): 3 s on 4 vCPUs (Intel Xeon).", "phonopy, phonon dispersion from given force constants (16 atoms): 2 s on 4 vCPUs (Intel Xeon).", "Together these used 10 vCPU-hours."]}}